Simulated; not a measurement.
{"formula": "YAu2Zn4", "space_group": "Cmmm", "property": "relaxed structure and formation energy", "method": {"name": "r²SCAN", "program": "our DFT code", "known_error": "On alloys and other crystals with few anions or none in our tests, it missed measured formation enthalpies by 0.05 eV per atom and volumes by 1.5% on average. Its competing phases and elements may have used any of our builds. Put on one zero, their energies agreed within 0.13 meV per atom in nine of ten, but about one magnetic run in fifty ended in another state."}, "notes": ["A learned potential took the relaxation's first steps, and DFT finished it. No distortion of lower symmetry was looked for, except any that an order of spins or orbitals brings, so the crystal may be unstable against one.", "The values with spin–orbit coupling rest on a further run, with no atom moved. All the others leave it out. In our tests on six compounds, our DFT code and VASP differed by 0.01 eV per atom on average in the coupling's effect on the formation energy.", "The hull is built from a list of measured and predicted phases of these elements, in the same method. Most of those were relaxed by a learned potential and then loosely by DFT, which in a few left the potential's cell as it was.", "In our tests the cohesive energies of 22 transition metals missed by 0.4 eV per atom on average, and a compound carries its elements' errors in proportion.", "The states at the Fermi level are averaged over about 0.1 eV.", "A label such as Zn1 counts that element's sites, in the structure's order.", "The formation energy is relative to hcp Y (ferromagnetic in r²SCAN, unlike the real metal; the moments lower that metal by about 40 meV per Y atom), fcc Au and hcp Zn.", "Our list of phases has no other structure of this formula, so none was compared."], "structure": {"cell": {"a": 3.923, "b": 16.551, "c": 3.835}, "sites": [["Y", "2a", 0, 0, 0], ["Au", "4j", 0, 0.4164, 0.5], ["Zn", "4i", 0, 0.3063, 0], ["Zn", "4j", 0, 0.1901, 0.5]], "relaxed_in": "r²SCAN", "before_relaxation": {"source": "a calculated one from the Alexandria database", "space_group": "Cmmm", "cell": {"a": 3.97, "b": 16.611, "c": 3.929}, "sites": [["Y", "2a", 0, 0, 0], ["Au", "4j", 0, 0.4168, 0.5], ["Zn", "4i", 0, 0.3071, 0], ["Zn", "4j", 0, 0.1896, 0.5]]}}, "values": {"formation_energy_eV_per_atom": -0.424, "energy_above_hull_meV_per_atom": 48, "cohesive_energy_eV_per_atom": 2.83, "band_gap_eV": 0.0, "states_at_fermi_level_per_eV_per_atom": 0.36, "unenhanced_sommerfeld_coefficient_mJ_per_K2_per_mol_of_atoms": 0.85, "density_g_per_cm3": 9.93, "volume_Å3_per_atom": 17.79, "magnetic_order": "none", "formation_energy_with_spin_orbit_eV_per_atom": -0.44, "band_gap_with_spin_orbit_eV": 0.0, "states_at_fermi_level_with_spin_orbit_per_eV_per_atom": 0.36, "dimensions_of_bonding": 3, "is_polar": false, "nearest_neighbours_Å": {"Au–Zn": 2.64, "Y–Au": 3.07}, "neighbours": {"Y": "8 Au at 3.07 Å [distorted cube]", "Au": "4 Zn (2 at 2.64 and 2 at 2.65 Å), 1 Au at 2.77 Å and 4 Y at 3.07 Å", "Zn1": "2 Au at 2.65 Å and 8 Zn (2 at 2.71, 2 at 2.72 and 4 at 2.74 Å)", "Zn2": "2 Au at 2.64 Å and 8 Zn (2 at 2.72, 4 at 2.74 and 2 at 2.79 Å)"}, "shortest_distances_of_other_pairs_Å": {"Y–Zn": 3.68, "Y–Y": 3.84}, "lowest_mixture_of_other_formulas": [{"formula": "YAu2Zn3", "space_group": "P6/mmm", "share_of_atoms": 0.743, "formation_energy_eV_per_atom": -0.538, "structure_is_from": "OQMD"}, {"formula": "Y2Au2Zn15", "space_group": "R-3m", "share_of_atoms": 0.181, "formation_energy_eV_per_atom": -0.324, "structure_is_from": "Alexandria"}, {"formula": "AuZn3", "space_group": "Pm-3n", "share_of_atoms": 0.076, "formation_energy_eV_per_atom": -0.18, "structure_is_from": "the Materials Project"}], "energy_above_that_mixture_meV_per_atom": 48}, "notes_on_the_results": {"notes": ["No lower state came from starting with parallel spins."]}, "run_times": {"relaxation_and_ground_state": ["The learned potential PET-MAD, first guess at the structure, which DFT may not use (7 atoms): 9 s on 4 vCPUs (Intel Xeon).", "Our DFT code, r²SCAN single point, 5 runs (7 atoms): from 13 s (270 k-points, light settings) to 33 s (720 k-points) on 4 vCPUs (Intel Xeon), summing to 1.7 min.", "Our DFT code, r²SCAN relaxation, 2 runs (7 atoms): 8 s (320 k-points, 4 steps) and 10 s (720 k-points, 5 steps) on 16 vCPUs.", "Our DFT code, r²SCAN single point with band energies (7 atoms, 360 k-points, bands at 292 k-points): 13 s on 16 vCPUs (Intel Xeon).", "Our DFT code, r²SCAN single point with density of states (7 atoms, 160 k-points, 1,280-point k-mesh for the density of states): 27 s on 4 vCPUs (Intel Xeon).", "Our DFT code, r²SCAN+SOC single point with density of states (7 atoms, 160 k-points, 1,280-point k-mesh for the density of states): 36 s on 16 vCPUs (Intel Xeon).", "Together these used 27 vCPU-minutes."]}}